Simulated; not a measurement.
{"material": "amorphous SiO₂/largely crystalline HfO₂ with an oxide layer of 50% Mg and 50% Tm, at 3.6×10¹⁴ cations/cm²", "family": "thinner and thicker dipole layers between amorphous silica and largely crystalline hafnia", "design": {"dopant": "Mg", "codopant": "Tm", "share": 50, "cations": 4}, "added_cations_1e14_per_cm2": {"Mg": 1.81, "Tm": 1.81}, "method": "Learned potentials made this structure. NEP89 quenched the two films, and PET-MAD relaxed them, and then, with every mass set to 25 u, melted the middle of the stack at 5000 K, held it at 3200 K for 4.5 ps, cooled it to 1400 K in 9 ps and then to 100 K, and relaxed it. r²SCAN in our DFT code at 500 eV (PAW, Γ point, dipole correction) then relaxed it for up to 12 steps, towards 0.12 eV/Å. Atoms tagged 0 stayed where the potentials put them, and those tagged 2 moved as one body. The undoped stacks' and crystalline oxides' values were calculated beforehand in our DFT code, with the same PAW files. A threshold shift is the vacuum step of a blank, which is the same stack with a layer of HfO₂, less this stack's. The learned potential is poor for open 4f shells, so it melted Lu in place of Tm, and only the DFT relaxation tells the two apart. There Tm is trivalent, with its 4f electrons held in the core, so their levels are left out of the gap. The blank's layer has as many cations as this one. What HSE06 adds to the blank is taken from a blank with eight. No cell was tested for whether bonds still join the silica to the hafnia.", "check_against_measurements": "At this dose the method failed its check. With La, Al and Y, mean shifts from the blank were 0.165 V off, where predicting no shift gives 0.166, though the three came out in the measured order. From the stack with no layer, which wasn't the check's zero, they were 0.05 V off. The measured values were interpolated or scaled from other doses, and the other elements and quantities are unchecked at this one. Measured with Mg alone, in other stacks: −0.2 V (Ritzenthaler et al., ICICDT 2015) and −0.5 V (Sato et al., VLSI Symposium 2008), both at unknown doses. No measured shift was compared for Tm.", "limits": "There is no silicon channel, gate metal or fixed charge, and the layer was put at the interface by hand. The potentials have no explicit long-range electrostatics. PET-MAD's energies favour large dipoles more than r²SCAN's do, so it probably exaggerates differences between layers. The slab's free faces can set its gap. The melt's height is fixed by an assumed volume for each oxide, which the added thickness mostly repeats.", "note": "This is one small glass. Its step scatters from glass to glass by 0.6 to 1.2 V, depending on the layer, so only the mean of many is a prediction. A state's shares are as our DFT code divides it among the atoms, and another division would give other shares.", "caution": "Some of these results are doubtful; see the notes after them.", "zero_of_the_shifts": "The blank only adds HfO₂ to HfO₂, which should shift nothing, yet its vacuum step lies 0.21 ± 0.05 V from that of the stack with no layer, for an unknown cause. So the zero of these shifts is unsure by about that much, and those from the blank were mostly more negative than the measured ones.", "threshold_shift_of_all_cells_V": {"mean": -0.26, "standard_error": 0.084, "cells": 127, "mean_from_the_stack_with_no_layer": -0.047}, "r2SCAN": {"vacuum_step_hafnia_less_silica_eV": -2.185, "slab_gap_eV": 3.61, "highest_filled_state_shares": {"O": 0.95, "Si": 0.03, "Hf": 0.0, "Mg": 0.0, "Tm": 0.01}, "lowest_empty_state_shares": {"O": 0.4, "Si": 0.0, "Hf": 0.6, "Mg": 0.0, "Tm": 0.0}, "threshold_shift_V": 0.996, "largest_force_left_eV_per_angstrom": 0.04, "dopants": {"Mg": {"effective_coordination_number": 4.7, "oxygen_bond_angstrom": 2.038, "share_of_its_oxygens_on_Si": 0.09, "share_of_its_oxygens_on_Hf": 1.0}, "Tm": {"effective_coordination_number": 4.65, "oxygen_bond_angstrom": 2.179, "share_of_its_oxygens_on_Si": 0.75, "share_of_its_oxygens_on_Hf": 0.5}}, "Si_O_Si_bridges": 41, "oxygens_on_one_Si": 14, "O_O_bonds": 0}, "structure_from_the_learned_potentials": {"cell_angstrom": [10.5, 10.5, 28.0], "elements": "O O Si O O O O O O O Si O O O Si Si O O Si Si O O Si Si O O Si O Si Si O Si Si Si Si Si O Si Si O Si O Si O O O O O Si O O O O O O Si O O O O O O O Si O O Si O O O O O O Hf Hf Hf O O O Hf O O O O O Hf O O O Hf Hf Hf O O O Hf O O O O O Hf O O O O O O O Hf O O O O Hf O Hf O O Hf Hf O O O Hf O O O O O Hf O Hf Hf Hf Hf O Hf O O O Hf O Hf O Mg Tm Tm O O O Mg O", "tags": "101000101101001011110110100000111000111111111010111100001000001000010111221122212111221111121222212112122121221211111212211122222221111211122221111111111", "positions_angstrom": [[8.438, 8.805, 10.35], [10.096, 2.97, 6.418], [1.79, 10.051, 11.721], [10.276, 7.886, 8.541], [8.275, 9.634, 7.898], [0.673, 5.413, 7.66], [8.307, 4.761, 10.752], [6.567, 9.819, 5.753], [1.057, 6.319, 10.112], [1.25, 0.694, 12.722], [7.968, 6.648, 6.767], [8.961, 9.995, 14.896], [10.433, 0.871, 7.962], [6.603, 4.826, 8.759], [7.752, 9.516, 13.895], [10.237, 1.318, 6.408], [4.529, 3.595, 13.713], [7.034, 3.055, 13.074], [8.124, 1.937, 12.691], [1.544, 4.965, 10.873], [8.426, 7.992, 5.911], [3.367, 2.245, 11.428], [5.812, 4.142, 12.956], [3.906, 7.888, 8.317], [1.369, 3.172, 14.232], [9.047, 0.356, 5.783], [1.273, 0.52, 8.793], [5.052, 3.951, 6.937], [8.095, 9.594, 6.285], [8.754, 8.41, 8.85], [5.741, 4.501, 11.347], [4.414, 8.802, 11.296], [3.079, 2.712, 9.963], [2.573, 0.771, 6.254], [4.541, 2.48, 7.388], [5.128, 10.182, 6.418], [3.428, 10.039, 11.676], [10.461, 2.704, 14.73], [7.306, 8.235, 11.356], [8.083, 8.366, 12.777], [6.813, 5.232, 10.36], [5.984, 9.179, 11.434], [0.462, 5.47, 15.581], [2.643, 4.284, 9.907], [4.043, 7.551, 12.211], [2.347, 10.496, 7.689], [6.226, 5.557, 13.741], [4.578, 6.407, 8.168], [9.371, 3.588, 10.444], [0.281, 3.96, 11.149], [6.79, 6.801, 10.821], [8.734, 2.232, 11.172], [7.896, 7.128, 8.336], [5.435, 1.147, 7.1], [3.135, 2.264, 6.592], [9.962, 4.317, 7.38], [9.377, 2.164, 13.698], [4.354, 2.448, 8.995], [2.32, 7.533, 8.078], [6.473, 6.124, 6.41], [8.878, 5.3, 6.657], [1.109, 0.936, 5.573], [4.099, 8.488, 9.762], [0.96, 6.769, 8.553], [9.624, 3.639, 8.827], [4.681, 8.892, 7.303], [5.628, 5.337, 7.56], [1.786, 1.945, 9.333], [3.78, 10.468, 5.494], [1.443, 8.736, 12.754], [10.451, 1.554, 15.949], [1.192, 10.076, 10.171], [5.8, 5.79, 20.495], [7.055, 2.288, 22.077], [5.763, 6.806, 15.103], [6.098, 2.215, 18.271], [8.524, 5.792, 20.682], [5.801, 2.288, 20.495], [5.763, 0.539, 22.452], [2.47, 7.018, 13.295], [5.762, 7.544, 22.451], [7.087, 4.159, 18.531], [4.642, 4.065, 18.844], [7.273, 5.903, 16.52], [0.508, 4.04, 22.443], [9.64, 7.54, 20.97], [1.944, 7.414, 18.22], [9.972, 7.415, 18.936], [9.974, 6.061, 16.795], [0.892, 2.245, 18.414], [8.809, 0.506, 16.847], [7.057, 9.286, 22.077], [1.993, 4.08, 18.769], [3.276, 2.291, 20.691], [5.804, 9.285, 20.493], [9.638, 4.04, 20.969], [0.509, 0.539, 22.444], [4.692, 0.622, 18.841], [8.525, 9.289, 20.683], [4.659, 5.777, 16.775], [6.647, 8.648, 14.806], [4.388, 7.543, 20.981], [7.058, 0.282, 17.863], [8.205, 7.538, 22.5], [2.95, 4.04, 22.503], [4.615, 7.501, 18.901], [5.762, 4.042, 22.452], [3.764, 7.202, 14.872], [8.203, 4.04, 22.495], [1.8, 9.289, 22.077], [9.905, 3.974, 18.548], [0.508, 7.54, 22.444], [7.839, 2.431, 16.785], [1.822, 9.342, 16.481], [5.935, 5.944, 18.362], [2.255, 2.375, 16.945], [8.454, 4.292, 17.095], [0.551, 5.784, 20.487], [9.803, 0.874, 18.631], [1.802, 5.788, 22.075], [7.057, 5.79, 22.076], [1.88, 0.418, 18.501], [4.485, 9.312, 16.872], [4.754, 2.354, 16.844], [9.638, 0.541, 20.971], [3.273, 9.292, 20.691], [2.949, 0.54, 22.506], [3.274, 5.792, 20.689], [0.548, 2.288, 20.489], [8.204, 0.538, 22.498], [4.389, 0.541, 20.982], [9.908, 4.144, 15.4], [5.728, 9.262, 18.41], [0.8, 9.116, 18.308], [3.263, 0.488, 16.879], [4.39, 4.042, 20.98], [0.773, 6.51, 14.452], [3.431, 3.983, 17.25], [7.032, 7.733, 18.229], [0.55, 9.285, 20.489], [8.521, 2.289, 20.683], [1.802, 2.289, 22.075], [2.948, 7.54, 22.504], [0.831, 5.787, 18.447], [2.17, 5.378, 12.29], [3.245, 7.725, 16.761], [3.007, 2.182, 13.416], [0.917, 10.123, 14.597], [1.785, 5.173, 16.493], [9.667, 9.204, 17.164], [2.858, 0.603, 14.939], [8.72, 7.51, 17.357], [7.507, 0.441, 13.033]]}, "structure_after_r2SCAN": {"cell_angstrom": [10.5, 10.5, 28.0], "elements": "O O Si O O O O O O O Si O O O Si Si O O Si Si O O Si Si O O Si O Si Si O Si Si Si Si Si O Si Si O Si O Si O O O O O Si O O O O O O Si O O O O O O O Si O O Si O O O O O O Hf Hf Hf O O O Hf O O O O O Hf O O O Hf Hf Hf O O O Hf O O O O O Hf O O O O O O O Hf O O O O Hf O Hf O O Hf Hf O O O Hf O O O O O Hf O Hf Hf Hf Hf O Hf O O O Hf O Hf O Mg Tm Tm O O O Mg O", "tags": "101000101101001011110110100000111000111111111010111100001000001000010111221122212111221111121222212112122121221211111212211122222221111211122221111111111", "positions_angstrom": [[8.466, 8.828, 10.348], [10.096, 2.97, 6.418], [1.815, 10.142, 11.626], [10.276, 7.886, 8.541], [8.275, 9.634, 7.898], [0.673, 5.413, 7.66], [8.339, 4.875, 10.72], [6.567, 9.819, 5.753], [1.065, 6.348, 10.123], [1.238, 0.797, 12.585], [7.968, 6.648, 6.767], [8.992, 10.188, 14.778], [10.433, 0.871, 7.962], [6.603, 4.826, 8.759], [7.729, 9.692, 13.847], [10.237, 1.318, 6.408], [4.497, 3.74, 13.692], [7.049, 3.245, 13.144], [8.084, 2.089, 12.708], [1.553, 4.985, 10.858], [8.426, 7.992, 5.911], [3.418, 2.331, 11.417], [5.789, 4.283, 12.945], [3.906, 7.888, 8.317], [1.277, 3.338, 14.245], [9.047, 0.356, 5.783], [1.273, 0.52, 8.793], [5.052, 3.951, 6.937], [8.095, 9.594, 6.285], [8.754, 8.41, 8.85], [5.757, 4.565, 11.327], [4.435, 8.898, 11.25], [3.082, 2.734, 9.946], [2.573, 0.771, 6.254], [4.541, 2.48, 7.388], [5.128, 10.182, 6.418], [3.447, 10.142, 11.589], [10.336, 2.994, 14.733], [7.305, 8.306, 11.34], [8.06, 8.499, 12.774], [6.826, 5.3, 10.34], [6.002, 9.278, 11.388], [0.276, 5.794, 15.394], [2.626, 4.301, 9.869], [4.066, 7.662, 12.193], [2.347, 10.496, 7.689], [6.143, 5.742, 13.681], [4.578, 6.407, 8.168], [9.366, 3.662, 10.438], [0.281, 4.003, 11.153], [6.777, 6.872, 10.819], [8.694, 2.349, 11.199], [7.896, 7.128, 8.336], [5.435, 1.147, 7.1], [3.135, 2.264, 6.592], [9.962, 4.317, 7.38], [9.346, 2.231, 13.742], [4.354, 2.448, 8.995], [2.32, 7.533, 8.078], [6.473, 6.124, 6.41], [8.878, 5.3, 6.657], [1.109, 0.936, 5.573], [4.104, 8.509, 9.747], [0.96, 6.769, 8.553], [9.624, 3.639, 8.827], [4.681, 8.892, 7.303], [5.628, 5.337, 7.56], [1.79, 1.929, 9.37], [3.78, 10.468, 5.494], [1.461, 8.835, 12.638], [10.218, 2.123, 16.164], [1.177, 10.044, 10.118], [5.591, 6.063, 20.321], [6.846, 2.561, 21.902], [5.649, 7.032, 14.985], [5.905, 2.513, 18.083], [8.314, 6.065, 20.508], [5.592, 2.562, 20.32], [5.554, 0.812, 22.277], [2.446, 7.108, 13.182], [5.552, 7.818, 22.277], [6.908, 4.453, 18.366], [4.445, 4.331, 18.686], [7.112, 6.194, 16.382], [0.299, 4.314, 22.269], [9.431, 7.813, 20.795], [1.758, 7.633, 18.106], [9.76, 7.653, 18.765], [9.799, 6.372, 16.602], [0.687, 2.509, 18.207], [8.64, 0.81, 16.776], [6.848, 9.56, 21.902], [1.786, 4.334, 18.584], [3.067, 2.564, 20.516], [5.595, 9.558, 20.319], [9.429, 4.313, 20.794], [0.3, 0.813, 22.27], [4.467, 0.887, 18.641], [8.316, 9.562, 20.508], [4.51, 6.024, 16.631], [6.618, 8.877, 14.784], [4.178, 7.816, 20.807], [6.871, 0.562, 17.72], [7.996, 7.811, 22.325], [2.741, 4.313, 22.329], [4.413, 7.778, 18.718], [5.553, 4.316, 22.277], [3.63, 7.403, 14.783], [7.994, 4.313, 22.321], [1.591, 9.562, 21.902], [9.69, 4.274, 18.378], [0.299, 7.813, 22.27], [7.594, 2.709, 16.643], [1.642, 9.524, 16.367], [5.761, 6.222, 18.217], [2.173, 2.572, 16.854], [8.26, 4.547, 16.923], [0.342, 6.057, 20.313], [9.555, 1.147, 18.548], [1.592, 6.061, 21.901], [6.848, 6.063, 21.902], [1.62, 0.645, 18.343], [4.33, 9.538, 16.7], [4.638, 2.705, 16.641], [9.43, 0.814, 20.796], [3.064, 9.566, 20.516], [2.74, 0.814, 22.332], [3.065, 6.065, 20.515], [0.339, 2.561, 20.314], [7.996, 0.812, 22.324], [4.18, 0.814, 20.808], [9.715, 4.495, 15.133], [5.562, 9.542, 18.24], [0.593, 9.324, 18.17], [3.041, 0.659, 16.774], [4.181, 4.316, 20.805], [0.648, 6.851, 14.289], [3.263, 4.241, 17.078], [6.85, 8.003, 18.108], [0.341, 9.558, 20.314], [8.312, 2.562, 20.508], [1.593, 2.563, 21.901], [2.739, 7.813, 22.33], [0.622, 6.025, 18.274], [2.199, 5.392, 12.279], [3.124, 7.922, 16.694], [2.919, 2.354, 13.378], [0.827, 10.131, 14.38], [1.579, 5.413, 16.307], [9.443, 9.494, 17.091], [2.668, 0.756, 14.839], [8.508, 7.788, 17.164], [7.426, 0.607, 13.011]]}, "notes_on_the_results": {"known_limit": "Where our DFT code holds a lanthanide's 4f shell in the core, it uses pslibrary's PAW files with an added f projector. That projector was set by agreement with VASP, so a repeat in VASP isn't wholly independent. "}, "run_times": ["melt and quench of 2 cells with the learned potential PET-MAD, 64 runs (153 atoms): 1,889 to 3,567 s each on 4 vCPUs (AMD EPYC, Intel Xeon).", "r²SCAN relaxation in our DFT code, 128 runs (153 atoms): 100 to 646 s each on 16 vCPUs (AMD EPYC, Intel Xeon).", "HSE06 single point in our DFT code, 4 runs (153 atoms): 414 to 759 s each on 16 vCPUs (AMD EPYC)."]}